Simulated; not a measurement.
{"formula": "CaMgB14", "space_group": "Imma", "property": "point defect", "of": {"defect": "B vacancy", "site": ["B", "8h", 0, 0.1374, 0.3763]}, "method": {"name": "r²SCAN supercell at one k-point, searched from several starting structures in PBEsol, corrected for its size, and set against HSE06's band edges", "program": "VASP 6.6.1, with our DFT code for the band edges and the permittivity, our DFT code for the search for higher spins, and pydefect 0.10.1 for the correction"}, "notes": ["The remaining notes are on the crystal's structure and ground state.", "The gap in r²SCAN is typically 20 to 30% too narrow, by our tests."], "caution": "Some of these results are doubtful; see the notes after them.", "structure": {"cell": {"a": 5.929, "b": 10.632, "c": 8.256}, "sites": [["Ca", "4e", 0, 0.25, 0.6395], ["Mg", "4c", 0.25, 0.25, 0.25], ["B", "8h", 0, 0.0829, 0.1716], ["B", "8h", 0, 0.1374, 0.3763], ["B", "8h", 0, 0.1654, 0.973], ["B", "16j", 0.158, 0.0599, 0.8392], ["B", "16j", 0.2482, 0.0772, 0.0455]], "relaxed_in": "r²SCAN", "starting_structure": "a calculated one from the Alexandria database"}, "values": {"host_band_gap_eV": 1.77, "stable_charges": null, "transition_levels": [{"charges": "+3/+2", "above_valence_band_eV": null, "below_conduction_band_eV": null}, {"charges": "+2/+1", "above_valence_band_eV": 0.67, "below_conduction_band_eV": 1.1}, {"charges": "+1/0", "above_valence_band_eV": 1.04, "below_conduction_band_eV": 0.73}, {"charges": "0/-1", "above_valence_band_eV": 1.35, "below_conduction_band_eV": 0.42}, {"charges": "-1/-2", "above_valence_band_eV": 1.71, "below_conduction_band_eV": 0.06}], "formation_energy_with_fermi_level_at_valence_band_top_eV": {"+3": null, "+2": 2.2, "+1": 2.87, "0": 3.92, "-1": 5.27, "-2": 6.97}, "formation_energy_with_fermi_level_in_mid_gap_eV": 3.76, "growth_for_these_energies": {"favours_the_defect": "most", "chemical_potentials_from_elements_at_0_K_eV": {"B": -0.01}, "in_equilibrium_with": ["the phases into which the crystal would decompose, in its place", "solid Mg₂B₂₅ (structure by analogy)", "solid MgB₇ from the Materials Project"]}, "unpaired_electrons": {"+3": 0, "+2": 1, "+1": 2, "0": null, "-1": null, "-2": 1}, "capture_of_a_carrier": {"charge_before": 0, "captures": "hole", "zero_phonon_line_eV": 1.04, "relaxation_energy_eV": 0.17, "mean_phonon_energy_meV": 90, "huang_rhys_factor": null, "classical_barrier_to_nonradiative_capture_eV": null, "emission_peak_if_radiative_eV": 0.88, "emission_width_at_300_K_eV": 0.3}}, "ground_state": {"method": "r²SCAN", "program": "our DFT code", "energy_above_hull_meV_per_atom": 22, "magnetic_order": "none"}, "notes_on_the_results": {"notes": ["Charges from +3 to −3 were calculated, in a supercell of 128 atoms whose images lie 10.2 Å apart. There, at one mean-value k-point, away from Γ, VASP relaxed 27 defect structures with PBEsol, and then, with r²SCAN, the best at each charge that the defect held. A relaxation stops, often at its first step in the second functional, once it is predicted to gain under 4 meV more in the first or 8 meV in the second, and that gain is counted. One that runs out of steps may have up to 50 meV left. The size correction (after Kumagai and Oba) uses a static permittivity of 11.5 to 12.6 by axis. Of three sites it is on the one that is lowest at a charge of +1, by 0.12 and 0.71 eV in PBEsol. Its other charges were started only there, and on another site its levels may differ. Of the five sites that B has, only three were calculated.", "Aligned by the mean electrostatic potential, HSE06's valence-band top lies 0.38 eV below r²SCAN's, and its conduction-band bottom 0.10 eV above r²SCAN's, whose gap is 1.29 eV with the supercell's settings. Unless it is said below, a deep level stays put while those edges move, so its depth changes by that edge's shift.", "At a charge of +1, with two unpaired electrons and 48% of the atoms' spin on two B, its 3 nearest B (at first 1.75 to 1.79 Å away) move about 0.1 Å outwards. At a charge of 0, with three unpaired electrons and 64% of the atoms' spin on four B, its 3 nearest B (at first 1.75 to 1.79 Å away) move about 0.1 Å outwards. At a charge of +2, with one unpaired electron and 35% of the atoms' spin on one B, its 3 nearest B (at first 1.75 to 1.79 Å away) move about 0.15 Å outwards. At a charge of +3, its 3 nearest B (at first 1.75 to 1.79 Å away) move about 0.15 Å outwards. At a charge of −1, with two unpaired electrons and 46% of the atoms' spin on three B, one B atom nearby moves 2.1 Å, into the empty site (so that the vacancy is then on that atom's site), and then has 2 B at 1.72 Å.", "These energies put the crystal 22 meV per atom above its competing phases of other formulas, which is within the functional's error, so it is taken as level with them, which narrows the chemical potentials' range or fixes them.", "Where a closed shell's last filled and first empty orbitals lay close in energy and were at least partly localised, our DFT code relaxed it in r²SCAN both without spin and as a triplet. For the charge of −1, where they lay 0.33 eV apart, the triplet was then relaxed in VASP too, and there it lies 0.10 eV lower than the closed shell, and so takes its place. So the spin at −1 is unsure in r²SCAN. For the charge of −3, where they lay 0.26 eV apart, the triplet puts an electron into the conduction band, and so isn't counted as a state of the defect; its total energy is 0.07 eV lower than the closed shell's. With the true, wider gap the defect might hold such a triplet, so the spin at −3 is unsure in r²SCAN. No state with opposed spins and no net moment was sought.", "At a charge of 0 the defect can capture a hole from the valence-band top, which frees 1.04 eV. The atoms then move, by 1.1 amu^½ Å in mass-weighted distance, and give 0.17 eV to phonons, so the emission peaks at 0.88 eV. Of that relaxation, 0.06 eV is the correction for the cell's size, mostly for the ions' polarisation beyond it. The motion and its forces are only those within the cell. By the forces that set off that motion, the phonons' mean energy is 90 meV. That makes the band 0.29 eV wide at half its height in the cold, and 0.30 eV at 300 K. The classical barrier to capture and the Huang–Rhys factor are too sensitive to the small forces that were left on the initial structure to be given. Any error in HSE06's gap passes into these energies. Stiff modes rule the phonons' mean energy, so a Huang–Rhys factor made from it would be a lower bound. In our tests in GaN, this method's emission peaks were 0.15 to 0.9 eV too low.", "The spin isn't settled, since with one unpaired electron the charge of 0 lies only about 0.08 eV higher than with three. That near the conduction-band bottom, and at so high a charge, (−1/−2) may not lie in the gap at all, given the error of the correction for the cell's size.", "This method gives each carrier all of its band edge's move from r²SCAN to HSE06, or none of it, though a carrier may really take a part. Carriers that several atoms near the defect share are given none, which may leave the calculated state too low at a charge of +3 and +2. So the energy at a charge of +3 turns on that, and isn't settled. That leaves the list of stable charges and the level (+3/+2) unsettled.", "These numbers aren't settled, and are only for information. The charges that came out stable are +3, +2, +1, 0, −1 and −2. With the Fermi level at the valence-band top, the formation energy came out at 1.89 eV at a charge of +3. Counted from the valence-band top, the runs put the level (+3/+2) at 0.31 eV.", "With the Fermi level at the valence-band top, the formation energy is 10.13 eV at a charge of −3. By these runs that charge is never stable, and in a larger cell the defect may not keep it.", "The level (−1/−2) lies inside r²SCAN's own conduction band, and would leave the gap if it moved with that edge to HSE06's. Its structure at a charge of −2 isn't described here, and may differ by bonds that are broken or made. Each charge's spin was chosen at a k-point that splits degenerate levels, and in PBEsol unless another came close there or a triplet was run as above, so a higher one may be the true one. At a charge of −1 the vacancy has moved from the site that is named to a neighbouring one, which may be of another kind. Only the nearest neighbours are listed, so longer bonds may be left out."], "on_the_method": {"known_error": "This sort of defect wasn't checked systematically, but donors' levels deeper than 0.1 eV were 0.4 eV from measured ones on average, and anion vacancies' 0.6 eV; formation energies were 0.5 eV off for Schottky and Frenkel pairs, nearly all in halides, and a like calculation of neutral oxygen vacancies was 0.8 eV off."}}, "run_times": {"this_property": ["Our DFT code, r²SCAN single point (32 atoms, 45 k-points): 6 s on 4 vCPUs (AMD EPYC).", "Our DFT code, HSE06 single point with band energies (32 atoms, 75 k-points, bands at 5 k-points): 2.4 min on 16 vCPUs (AMD EPYC).", "Our DFT code, r²SCAN single point with band energies (32 atoms, 75 k-points, bands at 4 k-points): 9 s on 4 vCPUs (AMD EPYC).", "Our DFT code, r²SCAN DFPT Γ-point phonons, permittivity and Born charges with their ground state (32 atoms, 72 k-points, further k-points of its own for the field's response): 73 s on 16 vCPUs (AMD EPYC).", "pydefect, finite-size charge corrections, 33 runs: 2 to 4 s each on 4 vCPUs, summing to 88 s.", "Our DFT code, r²SCAN relaxation of a supercell's atoms, to compare its spins, 4 runs (127 atoms, 1 k-point): from 18 s (1 step) to 2.4 min (spin-polarised, 4 steps) on 4 vCPUs (Intel Xeon), summing to 5.3 min.", "Its runs, timed or not, include those on the perfect crystal, and any on an element, but not those behind its hull of competing phases."]}}